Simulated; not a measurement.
{"formula": "Cu2ZnGeSe4", "space_group": "I-42m", "property": "phonon-limited carrier mobility", "of": {"carriers": "electrons"}, "method": {"name": "An attempt at the Boltzmann equation with all phonons and electron–phonon matrix elements in PBEsol at the structure given", "program": "ABINIT 10.8.3"}, "notes": ["The remaining notes are on the crystal's structure and ground state.", "r²SCAN puts Cu's and Ag's filled d levels too high, so such a compound's gap is typically 0.6 to 1.1 eV too narrow, and can close."], "caution": "Some of these results are doubtful; see the notes after them.", "structure": {"cell": {"a": 5.578, "c": 11.192}, "sites": [["Cu", "4d", 0, 0.5, 0.25], ["Zn", "2a", 0, 0, 0], ["Ge", "2b", 0, 0, 0.5], ["Se", "8i", 0.245, 0.245, 0.3709]], "relaxed_in": "r²SCAN", "starting_structure": "a calculated one from the Materials Project"}, "values": {"drift_mobility_300K_cm2_per_V_s": null}, "ground_state": {"method": "r²SCAN", "program": "our DFT code", "energy_above_hull_meV_per_atom": 8, "magnetic_order": "none"}, "notes_on_the_results": {"notes": ["No value is given, since we calculate the scattering in PBEsol, in which this crystal's valence and conduction bands overlap or lie under 0.1 eV apart, or else meet once spin–orbit coupling is added."], "on_the_method": {"known_error": "It leaves out defects, dopants, polarons and two-phonon scattering, and our tests, in which ten mobilities came out 0.7 to 3.2 times those measured, had no run that failed a check, as this one did."}}, "run_times": {"this_property": ["ABINIT, PBEsol search for band valleys with its ground state (8 atoms): 7.0 min on 32 vCPUs (Intel Xeon)."]}}